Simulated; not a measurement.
{"material": "Sc on AlGaAs₂(110)", "family": "semiconductors under one contact", "design": {"semiconductor": "AlGaAs2", "face": "(110)", "contact": "Sc"}, "name": "Sc on AlGaAs₂(110)", "semiconductor": "AlGaAs2", "semiconductor_face": "(110)", "contact": "Sc", "contact_structure": "hcp", "contact_space_group": "P6_3/mmc", "spin": "none, so any magnetic order is left out", "terminating_element": null, "segregated_element": null, "method": "Periodic cells of alternating semiconductor and contact, each with two interfaces and its own orientation of the contact, which takes the strain. The learned potential PET-MAD chose each cell's endings and arrangement. Our DFT code then relaxed all but the semiconductor's middle in r²SCAN (PAW, 480 eV). A barrier joins r²SCAN's Fermi level to the bulk's HSE06 band edges through the electrostatic potential in that middle, with spin–orbit coupling in the valence edge. It and the interface energy are means of the cell's two interfaces. The interface energy is against the bulk semiconductor and the strained contact, whose strain energy is the learned potential's, at the chemical potentials given, which are in the middle of any range that is left free, and against the pure element for any added atoms. That with no reservoir has each cell at the potentials that favour it least, of those that the two crystals allow with the difference between the two mixed elements held as given. A relaxation has settled once its forces are under 0.12 eV/Å and the next step promises under 0.03 eV, or once they are under 0.35 eV/Å and two steps have gained under 0.03 eV.", "check_against_measurements": {"summary": "The calculated electron barriers were compared with 84 published values, for cleanly laid metals and a few silicides on 16 semiconductors, and their difference between two semiconductors under one contact was 0.42 eV off (root mean square), or 0.38 eV without two partly finished cases. Diamond, SiC, GaN and ZnO were then set aside, as their barriers had been 0.6 to 1.2 eV off in separate checks of changing the contact, and on the other eleven it was 0.30 eV off, against 0.58 eV for predicting none, with barriers that were 0.16 eV too low on average, and nearly 0.4 eV on ZnS, ZnTe and CdTe. The difference between two contacts on one III–V crystal was worse than predicting none, and so was that between two nitrides or other such compounds on Si or Ge. On Ge, counting a later comparison, six of the seven contacts that were calculated under 0.35 eV measure 0.49 to 0.60. The ordered alloys, InAs, GaSb, AlSb, AlP, BP, BAs, BeTe, CdSe, the polar faces of CdS, compound contacts on any of these but Si and Ge, hole barriers, interface energies and the effect of changing the face are unchecked.", "properties": {"electron barrier": {"bar": "missed, with an error in a change of 0.42 eV, against a bar of 0.40 and 1.50 for predicting no change, once two partly finished cases are counted", "least_change_taken_as_resolved": "0.45 eV"}}, "failed": {"a barrier's change between two contacts on one III–V crystal": "an error in a change of 0.22 eV, against a bar of 0.40 and 0.17 for predicting no change", "a barrier's change between two nitrides or other such compounds on Si or Ge": "an error in a change of 0.36 eV, against a bar of 0.40 and 0.26 for predicting no change"}}, "notes": ["arsenic's chemical potential is against its layers as r²SCAN relaxed them, which lie much further apart than in grey arsenic", "every interface is clean and at 0 K; the search lets the outer 3 to 4 Å of each crystal mix, which for a reactive metal can take up most or all of the contact, as that may be only 11 Å thick", "the search is short and can miss the lowest arrangement, and the barriers have no image lowering or band bending", "the k-mesh is shifted to leave out the zone's centre, so states at a band's very edge aren't sampled; a negative barrier means that the Fermi level lies in the band, and its size is rough", "VASP supplied the band edges' small steps from the k-mesh to the true extrema, and the spin–orbit shift", "the two mixed elements' chemical potentials differ as the energies of formation of AlAs and GaAs do, or as nearly as the contact allows", "AlGaAs₂ is an ordered crystal, which stands for the alloy with equal parts", "a parent compound's calculated gap is 0.2 to 0.4 eV too narrow, so this crystal's is probably narrower than the real alloy's"], "caution": "Some of these results are doubtful; see the notes after them.", "electron_barrier_eV": 0.6, "hole_barrier_eV": 1.14, "hse06_band_gap_eV": 1.74, "interface_energy_J_per_m2": -2.23, "interface_energy_with_no_reservoir_J_per_m2": -2.02, "values_are": "means over the cells", "cells_without_a_result": 0, "barrier_standard_error_eV": 0.07, "barrier_standard_error_is": "from the 0.14 eV by which such a contact's cells usually scatter", "chemical_potentials_against_the_elements_eV": {"Al": -0.79, "Ga": -0.45, "As": -0.45, "Sc": 0.0}, "cells": [{"contact_face": "(0001)", "contact_strains_percent": [-1.7, -3.5], "area_angstrom2": 91.0, "formula": "Al25As58Ga27Sc70", "electron_barrier_eV": 0.63, "hole_barrier_eV": 1.11, "interface_energy_J_per_m2": -2.29, "rough_electron_barriers_at_the_semiconductors_upper_and_lower_faces_from_the_field_in_its_middle_eV": [0.78, 0.48], "depth_of_the_deepest_atom_whose_bonding_differs_from_the_bulks_angstrom": 4.1, "k_mesh": [6, 2, 1], "largest_force_eV_per_angstrom": 0.083, "relaxation_settled": true, "thickest_mixed_layer_angstrom": 4.6, "contact_atoms": 70, "contact_atoms_over_3.6_angstrom_from_the_semiconductors": 30, "structure_from_the_learned_potential": {"lattice_angstrom": [[0.0, 5.667, 0.0], [-16.059, 0.0, 0.0], [-3.005, 2.103, 45.169]], "species": ["Sc", "Sc", "Sc", "Sc", "Sc", "Sc", "Sc", "Sc", "Sc", "Sc", "As", "Ga", "Al", "As", "Ga", "Sc", "Sc", "Sc", "Sc", "Sc", "As", "Sc", "Sc", "As", "Ga", "As", "Sc", "As", "Sc", "Sc", "As", "As", "As", "Al", "Al", "Al", "As", "As", "As", "As", "Ga", "Ga", "Ga", "Ga", "Al", "Al", "Al", "Al", "As", "As", "As", "As", "Ga", "As", "Ga", "As", "Ga", "As", "Ga", "As", "Al", "Al", "Al", "Al", "As", "As", "As", "As", "Ga", "As", "Ga", "As", "Ga", "As", "Ga", "As", "Al", "Al", "Al", "Al", "As", "As", "As", "As", "Ga", "As", "Ga", "As", "Ga", "As", "Ga", "As", "Al", "Al", "Al", "Al", "As", "As", "As", "As", "Ga", "As", "Ga", "As", "Ga", "As", "Ga", "As", "As", "As", "As", "Al", "Al", "Al", "As", "Al", "Ga", "Ga", "Sc", "As", "As", "Sc", "Sc", "As", "Ga", "Ga", "Sc", "Sc", "Sc", "Sc", "Sc", "Sc", "As", "Sc", "As", "Al", "As", "As", "As", "As", "Sc", "Sc", "Sc", "Sc", "Sc", "Sc", "Sc", "Sc", "Sc", "Sc", "Sc", "Sc", "Sc", "Sc", "Sc", "Sc", "Sc", "Sc", "Sc", "Sc", "Sc", "Sc", "Sc", "Sc", "Sc", "Sc", "Sc", "Sc", "Sc", "Sc", "Sc", "Sc", "Sc", "Sc", "Sc", "Sc", "Sc", "Sc", "Sc", "Sc"], "cartesian_positions_angstrom": [[-7.115, 3.23, -18.94], [-3.901, 2.976, -18.934], [-8.549, 0.478, -18.899], [-11.757, 0.417, -18.783], [-0.795, 2.985, -18.723], [-2.042, 5.778, -18.779], [-14.904, 0.337, -18.638], [-10.201, 3.306, -18.477], [-13.541, 3.246, -18.419], [-5.498, 0.783, -17.143], [-5.59, 3.743, -16.882], [-8.22, 4.686, -16.573], [-0.035, 4.512, -16.536], [-2.872, 1.406, -16.621], [-11.952, 4.579, -16.455], [-2.954, 4.126, -16.167], [-8.262, 1.915, -16.009], [-11.978, 1.771, -15.782], [-0.265, 1.676, -15.763], [-13.994, 4.667, -14.48], [-6.047, 1.316, -14.46], [-9.987, 4.616, -14.373], [-6.17, 4.224, -14.308], [-14.114, 1.789, -14.112], [-1.053, 5.149, -14.198], [-9.988, 1.707, -13.962], [-3.421, 1.227, -13.938], [-3.483, 3.997, -13.586], [-7.668, 1.433, -12.448], [-0.163, 1.455, -12.339], [-11.967, 4.584, -12.238], [-8.019, 4.279, -12.222], [-15.895, 4.255, -12.136], [-13.725, 2.953, -11.964], [-10.174, 2.982, -11.853], [-4.003, 3.216, -11.295], [-2.206, 1.441, -10.338], [-5.835, 1.458, -10.246], [-14.067, 1.462, -10.034], [-9.964, 1.426, -9.985], [-12.028, 5.722, -10.064], [-7.922, 5.573, -10.031], [-0.057, 5.586, -10.005], [-4.037, 5.383, -10.055], [-2.074, 2.735, -8.108], [-5.967, 2.746, -8.076], [-14.053, 2.863, -8.004], [-10.017, 2.864, -7.988], [-12.037, 4.266, -8.075], [-0.057, 4.196, -8.034], [-7.966, 4.208, -8.033], [-4.014, 4.206, -7.934], [-12.044, 0.0, -6.022], [-14.051, 1.422, -6.022], [-8.029, 0.0, -6.022], [-10.037, 1.422, -6.022], [-4.015, 0.0, -6.022], [-6.022, 1.422, -6.022], [0.0, 0.0, -6.022], [-2.007, 1.422, -6.022], [-14.051, 2.833, -4.015], [-10.037, 2.833, -4.015], [-6.022, 2.833, -4.015], [-2.007, 2.833, -4.015], [-12.044, 4.245, -4.015], [-8.029, 4.245, -4.015], [-4.015, 4.245, -4.015], [0.0, 4.245, -4.015], [-12.044, 0.0, -2.007], [-14.051, 1.422, -2.007], [-8.029, 0.0, -2.007], [-10.037, 1.422, -2.007], [-4.015, 0.0, -2.007], [-6.022, 1.422, -2.007], [0.0, 0.0, -2.007], [-2.007, 1.422, -2.007], [-14.051, 2.833, 0.0], [-10.037, 2.833, 0.0], [-6.022, 2.833, 0.0], [-2.007, 2.833, 0.0], [-12.044, 4.245, 0.0], [-8.029, 4.245, 0.0], [-4.015, 4.245, 0.0], [0.0, 4.245, 0.0], [-12.044, 0.0, 2.007], [-14.051, 1.422, 2.007], [-8.029, 0.0, 2.007], [-10.037, 1.422, 2.007], [-4.015, 0.0, 2.007], [-6.022, 1.422, 2.007], [0.0, 0.0, 2.007], [-2.007, 1.422, 2.007], [-14.051, 2.833, 4.015], [-10.037, 2.833, 4.015], [-6.022, 2.833, 4.015], [-2.007, 2.833, 4.015], [-12.044, 4.245, 4.015], [-8.029, 4.245, 4.015], [-4.015, 4.245, 4.015], [0.0, 4.245, 4.015], [-12.044, 0.0, 6.022], [-14.051, 1.422, 6.022], [-8.029, 0.0, 6.022], [-10.037, 1.422, 6.022], [-4.015, 0.0, 6.022], [-6.022, 1.422, 6.022], [0.0, 0.0, 6.022], [-2.007, 1.422, 6.022], [-3.92, 4.257, 7.929], [-8.015, 4.323, 8.03], [-12.087, 4.256, 7.991], [-1.894, 2.806, 8.014], [-5.967, 2.836, 8.035], [-10.022, 2.882, 8.048], [-16.013, 4.336, 8.196], [-14.093, 2.66, 8.159], [-13.562, 0.65, 9.871], [-5.027, 5.076, 9.951], [-1.88, 4.972, 10.109], [-5.879, 1.777, 10.332], [-2.23, 2.142, 10.376], [-7.632, 3.785, 10.536], [-12.268, 3.78, 10.522], [-9.965, 2.244, 10.527], [-9.891, 5.499, 10.837], [-14.71, 2.339, 11.213], [-14.955, 4.926, 12.165], [-4.286, 3.567, 12.036], [-3.892, 0.786, 12.009], [-7.635, 0.947, 12.393], [-12.126, 0.954, 12.338], [-0.895, 2.205, 12.78], [-1.607, 5.018, 12.873], [-9.937, 3.798, 12.96], [-12.605, 3.861, 13.236], [-7.208, 3.586, 13.488], [-5.566, 5.435, 13.763], [-14.572, 1.152, 13.867], [-9.938, 1.088, 13.864], [-3.211, 2.276, 14.125], [-3.415, 5.161, 15.318], [-5.42, 2.217, 15.447], [-0.326, 5.431, 15.506], [-11.688, 2.407, 15.522], [-13.208, 5.254, 15.536], [-8.535, 2.374, 15.789], [-14.853, 2.61, 15.943], [-10.032, 5.149, 15.978], [-6.907, 5.092, 16.0], [-1.857, 2.517, 16.24], [-8.449, 4.252, 18.525], [-6.83, 1.442, 18.373], [-11.714, 4.243, 18.367], [-10.069, 1.444, 18.436], [-14.877, 4.354, 18.387], [-13.219, 1.456, 18.371], [-1.957, 4.422, 18.411], [-0.332, 1.484, 18.537], [-5.131, 4.211, 18.336], [-3.659, 1.409, 18.408], [-8.424, 2.371, 21.079], [-6.807, 5.219, 21.043], [-11.658, 2.415, 21.055], [-10.072, 5.229, 21.048], [-14.841, 2.458, 21.13], [-13.28, 5.279, 21.072], [-2.006, 2.435, 21.076], [-0.394, 5.274, 21.137], [-5.211, 2.379, 21.063], [-3.592, 5.241, 21.074], [-8.478, 4.227, 23.685], [-6.828, 1.411, 23.72], [-11.716, 4.355, 23.678], [-10.026, 1.46, 23.624], [-14.863, 4.359, 23.856], [-13.221, 1.498, 23.782], [-1.981, 4.288, 23.839], [-0.383, 1.483, 23.827], [-5.206, 4.261, 23.7], [-3.57, 1.438, 23.751]]}, "structure_relaxed_in_r2scan": {"lattice_angstrom": [[0.0, 5.667, 0.0], [-16.059, 0.0, 0.0], [-2.977, 2.127, 44.97]], "species": ["Sc", "Sc", "Sc", "Sc", "Sc", "Sc", "Sc", "Sc", "Sc", "Sc", "As", "Ga", "Al", "As", "Ga", "Sc", "Sc", "Sc", "Sc", "Sc", "As", "Sc", "Sc", "As", "Ga", "As", "Sc", "As", "Sc", "Sc", "As", "As", "As", "Al", "Al", "Al", "As", "As", "As", "As", "Ga", "Ga", "Ga", "Ga", "Al", "Al", "Al", "Al", "As", "As", "As", "As", "Ga", "As", "Ga", "As", "Ga", "As", "Ga", "As", "Al", "Al", "Al", "Al", "As", "As", "As", "As", "Ga", "As", "Ga", "As", "Ga", "As", "Ga", "As", "Al", "Al", "Al", "Al", "As", "As", "As", "As", "Ga", "As", "Ga", "As", "Ga", "As", "Ga", "As", "Al", "Al", "Al", "Al", "As", "As", "As", "As", "Ga", "As", "Ga", "As", "Ga", "As", "Ga", "As", "As", "As", "As", "Al", "Al", "Al", "As", "Al", "Ga", "Ga", "Sc", "As", "As", "Sc", "Sc", "As", "Ga", "Ga", "Sc", "Sc", "Sc", "Sc", "Sc", "Sc", "As", "Sc", "As", "Al", "As", "As", "As", "As", "Sc", "Sc", "Sc", "Sc", "Sc", "Sc", "Sc", "Sc", "Sc", "Sc", "Sc", "Sc", "Sc", "Sc", "Sc", "Sc", "Sc", "Sc", "Sc", "Sc", "Sc", "Sc", "Sc", "Sc", "Sc", "Sc", "Sc", "Sc", "Sc", "Sc", "Sc", "Sc", "Sc", "Sc", "Sc", "Sc", "Sc", "Sc", "Sc", "Sc"], "cartesian_positions_angstrom": [[-7.156, 3.266, -18.927], [-3.897, 3.034, -18.871], [-8.586, 0.554, -18.883], [-11.766, 0.456, -18.73], [-0.832, 2.966, -18.598], [-1.998, 5.784, -18.681], [-14.862, 0.374, -18.484], [-10.226, 3.409, -18.283], [-13.588, 3.266, -18.271], [-5.483, 0.767, -17.179], [-5.624, 3.738, -16.828], [-8.109, 4.729, -16.546], [-0.05, 4.504, -16.43], [-2.846, 1.472, -16.546], [-11.992, 4.597, -16.348], [-2.949, 4.161, -16.115], [-8.194, 1.938, -16.004], [-11.947, 1.765, -15.792], [-0.202, 1.656, -15.745], [-13.964, 4.676, -14.384], [-6.026, 1.347, -14.443], [-9.958, 4.628, -14.392], [-6.14, 4.271, -14.256], [-14.068, 1.785, -14.086], [-1.036, 5.162, -14.097], [-9.955, 1.703, -13.959], [-3.42, 1.329, -13.801], [-3.464, 4.143, -13.555], [-7.662, 1.471, -12.426], [-0.075, 1.425, -12.181], [-11.932, 4.589, -12.245], [-7.995, 4.295, -12.196], [-15.853, 4.215, -12.096], [-13.658, 2.94, -11.941], [-10.155, 2.989, -11.872], [-4.122, 3.226, -11.36], [-2.3, 1.518, -10.458], [-5.936, 1.459, -10.197], [-14.024, 1.453, -10.035], [-9.956, 1.435, -10.005], [-11.999, 5.728, -10.075], [-7.928, 5.57, -9.978], [-0.09, 5.572, -9.957], [-4.111, 5.421, -10.137], [-2.1, 2.731, -8.165], [-5.98, 2.765, -8.077], [-14.04, 2.858, -8.028], [-10.03, 2.85, -8.007], [-12.034, 4.279, -8.064], [-0.053, 4.167, -8.004], [-7.997, 4.195, -7.994], [-4.018, 4.239, -7.96], [-12.044, 0.0, -6.022], [-14.051, 1.422, -6.022], [-8.029, 0.0, -6.022], [-10.037, 1.422, -6.022], [-4.015, 0.0, -6.022], [-6.022, 1.422, -6.022], [0.0, 0.0, -6.022], [-2.007, 1.422, -6.022], [-14.051, 2.833, -4.015], [-10.037, 2.833, -4.015], [-6.022, 2.833, -4.015], [-2.007, 2.833, -4.015], [-12.044, 4.245, -4.015], [-8.029, 4.245, -4.015], [-4.015, 4.245, -4.015], [0.0, 4.245, -4.015], [-12.044, 0.0, -2.007], [-14.051, 1.422, -2.007], [-8.029, 0.0, -2.007], [-10.037, 1.422, -2.007], [-4.015, 0.0, -2.007], [-6.022, 1.422, -2.007], [0.0, 0.0, -2.007], [-2.007, 1.422, -2.007], [-14.051, 2.833, 0.0], [-10.037, 2.833, 0.0], [-6.022, 2.833, 0.0], [-2.007, 2.833, 0.0], [-12.044, 4.245, 0.0], [-8.029, 4.245, 0.0], [-4.015, 4.245, 0.0], [0.0, 4.245, 0.0], [-12.044, 0.0, 2.007], [-14.051, 1.422, 2.007], [-8.029, 0.0, 2.007], [-10.037, 1.422, 2.007], [-4.015, 0.0, 2.007], [-6.022, 1.422, 2.007], [0.0, 0.0, 2.007], [-2.007, 1.422, 2.007], [-14.051, 2.833, 4.015], [-10.037, 2.833, 4.015], [-6.022, 2.833, 4.015], [-2.007, 2.833, 4.015], [-12.044, 4.245, 4.015], [-8.029, 4.245, 4.015], [-4.015, 4.245, 4.015], [0.0, 4.245, 4.015], [-12.044, 0.0, 6.022], [-14.051, 1.422, 6.022], [-8.029, 0.0, 6.022], [-10.037, 1.422, 6.022], [-4.015, 0.0, 6.022], [-6.022, 1.422, 6.022], [0.0, 0.0, 6.022], [-2.007, 1.422, 6.022], [-3.935, 4.281, 7.96], [-8.023, 4.282, 7.998], [-12.081, 4.237, 7.977], [-1.897, 2.815, 8.002], [-5.941, 2.839, 8.034], [-10.046, 2.876, 8.055], [-16.02, 4.345, 8.198], [-14.088, 2.656, 8.149], [-13.611, 0.726, 9.9], [-5.148, 5.054, 10.017], [-2.012, 4.931, 10.091], [-5.834, 1.806, 10.306], [-2.166, 2.108, 10.343], [-7.665, 3.743, 10.493], [-12.298, 3.827, 10.549], [-10.006, 2.256, 10.572], [-9.912, 5.481, 10.821], [-14.631, 2.328, 11.42], [-14.962, 4.988, 12.133], [-4.429, 3.571, 12.115], [-3.867, 0.814, 12.035], [-7.612, 0.979, 12.342], [-12.095, 0.968, 12.426], [-0.928, 2.212, 12.764], [-1.632, 5.034, 12.845], [-9.953, 3.796, 12.941], [-12.623, 3.87, 13.317], [-7.185, 3.6, 13.49], [-5.604, 5.502, 13.742], [-14.587, 1.158, 13.853], [-9.863, 1.131, 13.857], [-3.201, 2.31, 14.154], [-3.417, 5.144, 15.291], [-5.451, 2.164, 15.409], [-0.314, 5.461, 15.517], [-11.652, 2.413, 15.527], [-13.235, 5.307, 15.623], [-8.53, 2.412, 15.81], [-14.814, 2.684, 15.886], [-10.08, 5.178, 15.962], [-6.922, 5.083, 16.004], [-1.851, 2.542, 16.301], [-8.444, 4.254, 18.529], [-6.842, 1.453, 18.365], [-11.737, 4.229, 18.383], [-10.077, 1.432, 18.444], [-14.917, 4.355, 18.394], [-13.233, 1.469, 18.339], [-1.962, 4.511, 18.415], [-0.299, 1.508, 18.597], [-5.109, 4.195, 18.339], [-3.685, 1.404, 18.426], [-8.419, 2.394, 20.99], [-6.802, 5.274, 20.988], [-11.666, 2.439, 21.017], [-10.083, 5.25, 20.969], [-14.838, 2.537, 21.172], [-13.313, 5.35, 20.957], [-2.022, 2.492, 20.964], [-0.415, 5.316, 21.16], [-5.226, 2.428, 21.043], [-3.601, 5.291, 21.057], [-8.506, 4.222, 23.578], [-6.845, 1.437, 23.658], [-11.737, 4.364, 23.487], [-10.017, 1.474, 23.466], [-14.876, 4.384, 23.814], [-13.21, 1.47, 23.715], [-2.001, 4.233, 23.767], [-0.388, 1.483, 23.738], [-5.22, 4.277, 23.592], [-3.556, 1.406, 23.63]]}}, {"contact_face": "(0001)", "contact_strains_percent": [0.5, -1.7], "area_angstrom2": 113.8, "formula": "Al31As70Ga32Sc85", "electron_barrier_eV": 0.58, "hole_barrier_eV": 1.16, "interface_energy_J_per_m2": -2.2, "rough_electron_barriers_at_the_semiconductors_upper_and_lower_faces_from_the_field_in_its_middle_eV": [0.45, 0.71], "depth_of_the_deepest_atom_whose_bonding_differs_from_the_bulks_angstrom": 4.0, "k_mesh": [6, 2, 1], "largest_force_eV_per_angstrom": 0.058, "relaxation_settled": true, "thickest_mixed_layer_angstrom": 4.2, "contact_atoms": 85, "contact_atoms_over_3.6_angstrom_from_the_semiconductors": 36, "structure_from_the_learned_potential": {"lattice_angstrom": [[0.0, 5.667, 0.0], [-20.073, 0.0, 0.0], [4.624, -0.258, 43.853]], "species": ["Sc", "Sc", "Sc", "Sc", "Sc", "Sc", "Sc", "Sc", "Sc", "Sc", "Sc", "Sc", "As", "Al", "Ga", "Ga", "As", "As", "As", "Sc", "Sc", "As", "Sc", "Sc", "Sc", "Sc", "Al", "Sc", "Al", "As", "As", "Sc", "Sc", "Sc", "As", "Sc", "Al", "As", "Al", "As", "Sc", "As", "Ga", "As", "As", "As", "As", "Ga", "Ga", "Ga", "Ga", "Al", "Al", "Al", "Al", "Al", "As", "As", "As", "As", "As", "Ga", "As", "Ga", "As", "Ga", "As", "Ga", "As", "Ga", "As", "Al", "Al", "Al", "Al", "Al", "As", "As", "As", "As", "As", "Ga", "As", "Ga", "As", "Ga", "As", "Ga", "As", "Ga", "As", "Al", "Al", "Al", "Al", "Al", "As", "As", "As", "As", "As", "Ga", "As", "Ga", "As", "Ga", "As", "Ga", "As", "Ga", "As", "Al", "Al", "Al", "Al", "Al", "As", "As", "As", "As", "As", "Ga", "As", "Ga", "As", "Ga", "As", "Ga", "As", "Ga", "As", "As", "As", "As", "As", "As", "Al", "Al", "Al", "Al", "Al", "Sc", "Ga", "Sc", "Ga", "As", "Ga", "As", "As", "As", "Sc", "Sc", "Sc", "Ga", "Sc", "Ga", "Sc", "Sc", "Sc", "Sc", "Sc", "Sc", "Sc", "Al", "As", "As", "As", "As", "As", "As", "Sc", "Sc", "Sc", "Sc", "Sc", "Sc", "Sc", "Sc", "Sc", "Sc", "Sc", "Sc", "Sc", "Sc", "Sc", "Sc", "Sc", "Sc", "Sc", "Sc", "Sc", "Sc", "Sc", "Sc", "Sc", "Sc", "Sc", "Sc", "Sc", "Sc", "Sc", "Sc", "Sc", "Sc", "Sc", "Sc", "Sc", "Sc", "Sc", "Sc", "Sc", "Sc", "Sc", "Sc", "Sc", "Sc", "Sc", "Sc"], "cartesian_positions_angstrom": [[-5.889, 1.096, -17.948], [-10.825, 4.548, -18.002], [-2.276, 1.099, -17.849], [-12.455, 1.71, -17.939], [-15.715, 1.513, -17.816], [-7.469, 4.044, -17.782], [-18.908, 1.241, -17.736], [-17.609, 4.101, -17.711], [-0.723, 3.971, -17.64], [-9.347, 1.582, -17.502], [-4.1, 3.823, -17.313], [-14.184, 4.652, -16.749], [-13.994, 2.149, -15.789], [-4.13, 0.981, -15.797], [-16.794, 5.65, -15.723], [-11.47, 3.505, -15.654], [-2.188, 5.188, -15.476], [-6.117, 4.912, -15.554], [-19.362, 2.718, -15.447], [-6.437, 2.228, -15.08], [-19.632, 5.478, -15.012], [-8.928, 1.671, -14.912], [-1.935, 2.552, -14.836], [-11.665, 0.616, -14.903], [-16.659, 2.824, -14.701], [-8.787, 4.649, -14.659], [-14.743, 0.496, -14.016], [-13.559, 3.496, -13.414], [-17.462, 0.317, -13.315], [-4.483, 1.728, -13.286], [-11.186, 2.511, -13.062], [-2.246, 0.119, -12.671], [-5.375, 4.65, -12.85], [-19.595, 2.22, -12.572], [-19.739, 4.913, -12.331], [-8.586, 1.824, -12.202], [-10.774, 4.845, -12.338], [-15.805, 4.586, -12.137], [-2.59, 3.022, -12.086], [-8.088, 4.565, -12.034], [-15.954, 2.01, -11.637], [-6.082, 1.514, -10.264], [-4.13, 5.455, -10.289], [-2.118, 1.456, -10.13], [-13.879, 1.44, -10.125], [-18.057, 1.562, -10.051], [-10.019, 1.526, -9.994], [-11.88, 5.557, -10.14], [-20.038, 5.771, -10.024], [-15.934, 5.615, -9.812], [-8.011, 5.759, -9.758], [-5.987, 2.744, -8.108], [-13.958, 2.77, -8.053], [-2.087, 2.843, -8.044], [-10.046, 2.866, -7.983], [-18.099, 2.856, -7.999], [-4.051, 4.274, -8.092], [-0.047, 4.256, -8.089], [-12.036, 4.267, -8.042], [-16.023, 4.144, -7.948], [-7.988, 4.174, -7.959], [-16.059, 0.0, -6.022], [-18.066, 1.422, -6.022], [-12.044, 0.0, -6.022], [-14.051, 1.422, -6.022], [-8.029, 0.0, -6.022], [-10.037, 1.422, -6.022], [-4.015, 0.0, -6.022], [-6.022, 1.422, -6.022], [0.0, 0.0, -6.022], [-2.007, 1.422, -6.022], [-18.066, 2.833, -4.015], [-14.051, 2.833, -4.015], [-10.037, 2.833, -4.015], [-6.022, 2.833, -4.015], [-2.007, 2.833, -4.015], [-16.059, 4.245, -4.015], [-12.044, 4.245, -4.015], [-8.029, 4.245, -4.015], [-4.015, 4.245, -4.015], [0.0, 4.245, -4.015], [-16.059, 0.0, -2.007], [-18.066, 1.422, -2.007], [-12.044, 0.0, -2.007], [-14.051, 1.422, -2.007], [-8.029, 0.0, -2.007], [-10.037, 1.422, -2.007], [-4.015, 0.0, -2.007], [-6.022, 1.422, -2.007], [0.0, 0.0, -2.007], [-2.007, 1.422, -2.007], [-18.066, 2.833, 0.0], [-14.051, 2.833, 0.0], [-10.037, 2.833, 0.0], [-6.022, 2.833, 0.0], [-2.007, 2.833, 0.0], [-16.059, 4.245, 0.0], [-12.044, 4.245, 0.0], [-8.029, 4.245, 0.0], [-4.015, 4.245, 0.0], [0.0, 4.245, 0.0], [-16.059, 0.0, 2.007], [-18.066, 1.422, 2.007], [-12.044, 0.0, 2.007], [-14.051, 1.422, 2.007], [-8.029, 0.0, 2.007], [-10.037, 1.422, 2.007], [-4.015, 0.0, 2.007], [-6.022, 1.422, 2.007], [0.0, 0.0, 2.007], [-2.007, 1.422, 2.007], [-18.066, 2.833, 4.015], [-14.051, 2.833, 4.015], [-10.037, 2.833, 4.015], [-6.022, 2.833, 4.015], [-2.007, 2.833, 4.015], [-16.059, 4.245, 4.015], [-12.044, 4.245, 4.015], [-8.029, 4.245, 4.015], [-4.015, 4.245, 4.015], [0.0, 4.245, 4.015], [-16.059, 0.0, 6.022], [-18.066, 1.422, 6.022], [-12.044, 0.0, 6.022], [-14.051, 1.422, 6.022], [-8.029, 0.0, 6.022], [-10.037, 1.422, 6.022], [-4.015, 0.0, 6.022], [-6.022, 1.422, 6.022], [0.0, 0.0, 6.022], [-2.007, 1.422, 6.022], [-16.101, 4.413, 8.014], [-12.099, 4.354, 8.067], [-4.013, 4.329, 8.062], [-20.047, 4.177, 8.101], [-8.036, 4.189, 8.072], [-5.956, 2.8, 7.992], [-2.068, 2.846, 8.003], [-17.948, 2.828, 7.992], [-10.099, 2.758, 8.116], [-14.106, 2.943, 8.023], [-14.299, 5.978, 9.314], [0.265, -0.677, 10.42], [-17.043, 4.897, 10.657], [-7.914, 5.56, 10.183], [-5.886, 1.34, 10.061], [-10.171, 1.379, 10.283], [-16.888, 1.866, 10.086], [-12.592, 1.407, 11.019], [-2.096, 1.942, 10.297], [-4.328, 3.426, 10.511], [-19.496, 2.186, 10.729], [-11.414, 4.508, 10.67], [-14.487, 3.266, 10.652], [-8.019, 2.86, 10.731], [-2.215, 5.286, 11.078], [-14.046, -0.457, 12.628], [-4.819, 0.298, 12.47], [-19.54, -0.399, 12.993], [-8.674, 5.408, 12.788], [-10.912, 2.292, 12.926], [-16.654, 2.306, 12.775], [-1.916, 2.898, 12.786], [-13.842, 2.392, 13.177], [-19.371, 2.375, 13.493], [-4.528, 3.078, 13.308], [-11.257, 5.002, 13.468], [-8.246, 2.631, 13.429], [-16.735, -0.421, 13.418], [-2.293, 0.158, 13.634], [-6.307, 3.965, 15.116], [-14.709, 0.971, 15.468], [-9.548, 3.842, 15.533], [-17.89, 1.003, 15.587], [0.574, 3.886, 15.786], [-2.902, 4.059, 15.589], [-4.288, 1.248, 15.419], [-11.288, 0.931, 15.648], [-12.806, 3.754, 15.478], [-7.812, 1.054, 15.575], [-16.096, 3.804, 15.631], [-0.965, 1.167, 15.667], [-9.496, 0.136, 18.148], [-7.788, 3.006, 18.106], [-12.872, 0.071, 18.175], [-11.163, 2.945, 18.168], [-16.199, 0.077, 18.235], [-14.494, 2.89, 18.216], [0.555, 0.167, 18.29], [-17.848, 2.927, 18.255], [-2.784, 0.217, 18.213], [-1.159, 3.023, 18.24], [-6.086, 0.156, 18.042], [-4.509, 3.031, 18.118], [-9.501, 3.93, 20.789], [-7.82, 1.106, 20.741], [-12.83, 3.866, 20.837], [-11.154, 1.067, 20.814], [-16.181, 3.849, 20.883], [-14.5, 1.017, 20.854], [0.54, 3.88, 20.886], [-17.854, 1.03, 20.935], [-2.822, 3.929, 20.835], [-1.14, 1.074, 20.915], [-6.151, 3.952, 20.76], [-4.491, 1.118, 20.772], [-9.449, 0.132, 23.519], [-7.852, 3.065, 23.316], [-12.774, 0.145, 23.442], [-11.126, 2.994, 23.47], [-16.102, 0.063, 23.515], [-14.482, 2.913, 23.507], [0.54, 0.034, 23.555], [-17.868, 2.922, 23.591], [-2.93, 0.156, 23.491], [-1.138, 2.977, 23.547], [-6.164, 0.302, 23.337], [-4.525, 3.014, 23.445]]}, "structure_relaxed_in_r2scan": {"lattice_angstrom": [[0.0, 5.667, 0.0], [-20.073, 0.0, 0.0], [4.624, -0.278, 43.696]], "species": ["Sc", "Sc", "Sc", "Sc", "Sc", "Sc", "Sc", "Sc", "Sc", "Sc", "Sc", "Sc", "As", "Al", "Ga", "Ga", "As", "As", "As", "Sc", "Sc", "As", "Sc", "Sc", "Sc", "Sc", "Al", "Sc", "Al", "As", "As", "Sc", "Sc", "Sc", "As", "Sc", "Al", "As", "Al", "As", "Sc", "As", "Ga", "As", "As", "As", "As", "Ga", "Ga", "Ga", "Ga", "Al", "Al", "Al", "Al", "Al", "As", "As", "As", "As", "As", "Ga", "As", "Ga", "As", "Ga", "As", "Ga", "As", "Ga", "As", "Al", "Al", "Al", "Al", "Al", "As", "As", "As", "As", "As", "Ga", "As", "Ga", "As", "Ga", "As", "Ga", "As", "Ga", "As", "Al", "Al", "Al", "Al", "Al", "As", "As", "As", "As", "As", "Ga", "As", "Ga", "As", "Ga", "As", "Ga", "As", "Ga", "As", "Al", "Al", "Al", "Al", "Al", "As", "As", "As", "As", "As", "Ga", "As", "Ga", "As", "Ga", "As", "Ga", "As", "Ga", "As", "As", "As", "As", "As", "As", "Al", "Al", "Al", "Al", "Al", "Sc", "Ga", "Sc", "Ga", "As", "Ga", "As", "As", "As", "Sc", "Sc", "Sc", "Ga", "Sc", "Ga", "Sc", "Sc", "Sc", "Sc", "Sc", "Sc", "Sc", "Al", "As", "As", "As", "As", "As", "As", "Sc", "Sc", "Sc", "Sc", "Sc", "Sc", "Sc", "Sc", "Sc", "Sc", "Sc", "Sc", "Sc", "Sc", "Sc", "Sc", "Sc", "Sc", "Sc", "Sc", "Sc", "Sc", "Sc", "Sc", "Sc", "Sc", "Sc", "Sc", "Sc", "Sc", "Sc", "Sc", "Sc", "Sc", "Sc", "Sc", "Sc", "Sc", "Sc", "Sc", "Sc", "Sc", "Sc", "Sc", "Sc", "Sc", "Sc", "Sc"], "cartesian_positions_angstrom": [[-5.885, 1.075, -17.919], [-10.75, 4.586, -17.966], [-2.232, 1.072, -17.844], [-12.466, 1.703, -17.98], [-15.734, 1.502, -17.816], [-7.409, 4.008, -17.77], [-18.907, 1.229, -17.711], [-17.61, 4.096, -17.716], [-0.701, 3.939, -17.583], [-9.364, 1.656, -17.453], [-4.091, 3.786, -17.208], [-14.205, 4.609, -16.924], [-13.977, 2.161, -15.814], [-4.098, 1.026, -15.825], [-16.754, 5.608, -15.702], [-11.551, 3.501, -15.679], [-2.126, 5.235, -15.478], [-6.106, 4.926, -15.513], [-19.337, 2.679, -15.379], [-6.438, 2.19, -15.036], [-19.594, 5.43, -14.968], [-8.931, 1.682, -14.859], [-1.915, 2.573, -14.802], [-11.639, 0.66, -14.928], [-16.62, 2.798, -14.738], [-8.829, 4.64, -14.661], [-14.677, 0.51, -14.025], [-13.544, 3.478, -13.428], [-17.404, 0.322, -13.321], [-4.426, 1.718, -13.291], [-11.189, 2.521, -13.019], [-2.241, 0.076, -12.665], [-5.418, 4.656, -12.815], [-19.497, 2.254, -12.571], [-19.705, 4.948, -12.33], [-8.65, 1.861, -12.191], [-10.869, 4.946, -12.445], [-15.764, 4.596, -12.129], [-2.519, 2.967, -12.065], [-8.124, 4.577, -12.048], [-15.963, 2.036, -11.638], [-6.133, 1.548, -10.24], [-4.186, 5.52, -10.295], [-2.126, 1.442, -10.098], [-13.896, 1.453, -10.109], [-18.033, 1.524, -10.036], [-10.043, 1.489, -9.954], [-11.93, 5.545, -10.196], [-20.053, 5.78, -10.023], [-15.921, 5.608, -9.798], [-8.032, 5.746, -9.77], [-5.998, 2.753, -8.103], [-13.949, 2.778, -8.054], [-2.09, 2.858, -8.046], [-10.05, 2.87, -7.988], [-18.09, 2.859, -8.01], [-4.062, 4.287, -8.095], [-0.039, 4.259, -8.079], [-12.036, 4.283, -8.048], [-16.016, 4.149, -7.927], [-7.995, 4.179, -7.949], [-16.059, 0.0, -6.022], [-18.066, 1.422, -6.022], [-12.044, 0.0, -6.022], [-14.051, 1.422, -6.022], [-8.029, 0.0, -6.022], [-10.037, 1.422, -6.022], [-4.015, 0.0, -6.022], [-6.022, 1.422, -6.022], [0.0, 0.0, -6.022], [-2.007, 1.422, -6.022], [-18.066, 2.833, -4.015], [-14.051, 2.833, -4.015], [-10.037, 2.833, -4.015], [-6.022, 2.833, -4.015], [-2.007, 2.833, -4.015], [-16.059, 4.245, -4.015], [-12.044, 4.245, -4.015], [-8.029, 4.245, -4.015], [-4.015, 4.245, -4.015], [0.0, 4.245, -4.015], [-16.059, 0.0, -2.007], [-18.066, 1.422, -2.007], [-12.044, 0.0, -2.007], [-14.051, 1.422, -2.007], [-8.029, 0.0, -2.007], [-10.037, 1.422, -2.007], [-4.015, 0.0, -2.007], [-6.022, 1.422, -2.007], [0.0, 0.0, -2.007], [-2.007, 1.422, -2.007], [-18.066, 2.833, 0.0], [-14.051, 2.833, 0.0], [-10.037, 2.833, 0.0], [-6.022, 2.833, 0.0], [-2.007, 2.833, 0.0], [-16.059, 4.245, 0.0], [-12.044, 4.245, 0.0], [-8.029, 4.245, 0.0], [-4.015, 4.245, 0.0], [0.0, 4.245, 0.0], [-16.059, 0.0, 2.007], [-18.066, 1.422, 2.007], [-12.044, 0.0, 2.007], [-14.051, 1.422, 2.007], [-8.029, 0.0, 2.007], [-10.037, 1.422, 2.007], [-4.015, 0.0, 2.007], [-6.022, 1.422, 2.007], [0.0, 0.0, 2.007], [-2.007, 1.422, 2.007], [-18.066, 2.833, 4.015], [-14.051, 2.833, 4.015], [-10.037, 2.833, 4.015], [-6.022, 2.833, 4.015], [-2.007, 2.833, 4.015], [-16.059, 4.245, 4.015], [-12.044, 4.245, 4.015], [-8.029, 4.245, 4.015], [-4.015, 4.245, 4.015], [0.0, 4.245, 4.015], [-16.059, 0.0, 6.022], [-18.066, 1.422, 6.022], [-12.044, 0.0, 6.022], [-14.051, 1.422, 6.022], [-8.029, 0.0, 6.022], [-10.037, 1.422, 6.022], [-4.015, 0.0, 6.022], [-6.022, 1.422, 6.022], [0.0, 0.0, 6.022], [-2.007, 1.422, 6.022], [-16.073, 4.423, 8.008], [-12.068, 4.348, 8.059], [-3.991, 4.324, 8.06], [-20.012, 4.166, 8.104], [-8.022, 4.159, 8.043], [-5.943, 2.802, 7.988], [-2.055, 2.836, 8.04], [-17.906, 2.833, 7.988], [-10.08, 2.696, 8.176], [-14.087, 2.972, 8.06], [-14.34, 6.051, 9.387], [0.174, -0.592, 10.407], [-17.112, 4.906, 10.624], [-7.812, 5.512, 10.161], [-5.815, 1.299, 10.003], [-10.131, 1.219, 10.354], [-16.944, 1.854, 10.073], [-12.562, 1.409, 11.042], [-2.17, 1.958, 10.337], [-4.433, 3.437, 10.552], [-19.533, 2.276, 10.725], [-11.637, 4.342, 10.732], [-14.512, 3.364, 10.742], [-8.024, 2.794, 10.707], [-2.312, 5.248, 11.026], [-14.037, -0.384, 12.668], [-4.833, 0.334, 12.485], [-19.557, -0.363, 12.984], [-8.642, 5.417, 12.732], [-10.879, 2.211, 12.981], [-16.652, 2.322, 12.742], [-1.936, 2.859, 12.817], [-13.83, 2.454, 13.181], [-19.374, 2.412, 13.487], [-4.522, 3.055, 13.33], [-11.228, 4.959, 13.49], [-8.199, 2.657, 13.398], [-16.766, -0.398, 13.368], [-2.262, 0.107, 13.591], [-6.319, 3.992, 15.107], [-14.718, 0.999, 15.47], [-9.527, 3.878, 15.521], [-17.88, 1.016, 15.558], [0.593, 3.913, 15.804], [-2.936, 4.102, 15.595], [-4.266, 1.264, 15.454], [-11.347, 0.918, 15.702], [-12.799, 3.755, 15.529], [-7.836, 1.063, 15.542], [-16.067, 3.813, 15.592], [-0.966, 1.152, 15.672], [-9.486, 0.13, 18.145], [-7.79, 2.993, 18.116], [-12.892, 0.015, 18.233], [-11.145, 2.938, 18.174], [-16.234, 0.035, 18.224], [-14.48, 2.833, 18.176], [0.542, 0.147, 18.333], [-17.854, 2.882, 18.257], [-2.77, 0.185, 18.197], [-1.189, 2.999, 18.262], [-6.086, 0.129, 18.049], [-4.538, 3.022, 18.128], [-9.511, 3.936, 20.702], [-7.83, 1.121, 20.689], [-12.843, 3.851, 20.802], [-11.147, 1.074, 20.765], [-16.183, 3.831, 20.796], [-14.511, 1.008, 20.786], [0.547, 3.862, 20.809], [-17.847, 1.019, 20.911], [-2.819, 3.94, 20.806], [-1.134, 1.068, 20.905], [-6.153, 3.955, 20.743], [-4.483, 1.13, 20.667], [-9.466, 0.112, 23.408], [-7.854, 3.114, 23.222], [-12.782, 0.121, 23.28], [-11.127, 2.987, 23.369], [-16.088, 0.006, 23.366], [-14.522, 2.849, 23.409], [0.537, 0.002, 23.433], [-17.877, 2.906, 23.485], [-2.973, 0.143, 23.396], [-1.127, 2.966, 23.437], [-6.164, 0.328, 23.198], [-4.512, 2.982, 23.354]]}}, {"contact_face": "(10-10)", "contact_strains_percent": [4.3, -5.2], "area_angstrom2": 68.3, "formula": "Al21As47Ga21Sc41", "electron_barrier_eV": 0.55, "hole_barrier_eV": 1.19, "interface_energy_J_per_m2": -2.37, "k_mesh": [4, 4, 1], "largest_force_eV_per_angstrom": 0.072, "relaxation_settled": true, "thickest_mixed_layer_angstrom": 4.9, "contact_atoms": 41, "contact_atoms_over_3.6_angstrom_from_the_semiconductors": 12, "structure_from_the_learned_potential": {"lattice_angstrom": [[4.015, 5.667, 0.0], [-8.029, 5.667, 0.0], [-1.266, 2.569, 43.346]], "species": ["Sc", "Sc", "Sc", "Sc", "As", "Ga", "Sc", "Sc", "Sc", "Al", "Sc", "As", "Sc", "As", "As", "As", "Sc", "Ga", "Sc", "Sc", "As", "Sc", "Al", "As", "Al", "As", "As", "As", "Ga", "Ga", "Ga", "Al", "Al", "Al", "As", "As", "As", "Ga", "As", "Ga", "As", "Ga", "As", "Al", "Al", "Al", "As", "As", "As", "Ga", "As", "Ga", "As", "Ga", "As", "Al", "Al", "Al", "As", "As", "As", "Ga", "As", "Ga", "As", "Ga", "As", "Al", "Al", "Al", "As", "As", "As", "Ga", "As", "Ga", "As", "Ga", "As", "As", "As", "As", "Al", "Al", "Al", "Ga", "Ga", "As", "Ga", "As", "As", "As", "Al", "As", "Sc", "Al", "Sc", "Sc", "As", "Al", "As", "As", "Sc", "Sc", "Sc", "Ga", "Sc", "As", "Sc", "As", "Sc", "Sc", "Sc", "Sc", "Sc", "Sc", "Sc", "Sc", "Sc", "Sc", "Sc", "Sc", "Sc", "Sc", "Sc", "Sc", "Sc", "Sc", "Sc", "Sc"], "cartesian_positions_angstrom": [[-5.737, 6.351, -18.903], [-3.613, 9.093, -18.698], [0.186, 6.242, -18.714], [-1.751, 3.761, -18.48], [-3.24, 11.02, -16.953], [1.104, 7.807, -16.732], [2.176, 4.918, -16.47], [-1.987, 6.987, -16.561], [-4.616, 4.669, -16.556], [-4.887, 7.765, -16.547], [0.13, 2.152, -16.254], [-0.514, 4.771, -16.182], [-3.433, 9.532, -14.648], [-3.721, 6.459, -14.522], [-0.903, 8.577, -14.545], [2.516, 6.757, -14.367], [-2.341, 3.864, -14.366], [-5.93, 8.154, -14.167], [0.049, 6.188, -13.935], [0.163, 1.602, -12.336], [-0.512, 4.242, -12.174], [-4.155, 7.49, -12.057], [-1.165, 9.059, -12.034], [-3.399, 10.143, -12.07], [-2.689, 3.432, -11.373], [-1.946, 7.26, -10.259], [2.021, 7.015, -10.139], [-5.982, 7.163, -10.09], [-0.092, 5.634, -10.118], [-3.987, 5.399, -10.11], [-3.864, 11.251, -9.912], [-1.993, 2.764, -8.06], [-1.976, 8.463, -8.069], [-6.044, 8.495, -8.03], [-0.027, 4.24, -8.085], [-4.002, 9.852, -7.973], [-3.987, 4.212, -7.982], [-4.015, 5.667, -6.022], [-2.007, 7.089, -6.022], [4.015, 5.667, -6.022], [-6.022, 7.089, -6.022], [0.0, 5.667, -6.022], [-2.007, 1.422, -6.022], [-2.007, 8.5, -4.015], [2.007, 2.833, -4.015], [-2.007, 2.833, -4.015], [-4.015, 4.245, -4.015], [-4.015, 9.911, -4.015], [0.0, 4.245, -4.015], [-4.015, 5.667, -2.007], [-2.007, 7.089, -2.007], [4.015, 5.667, -2.007], [-6.022, 7.089, -2.007], [0.0, 5.667, -2.007], [-2.007, 1.422, -2.007], [-2.007, 8.5, 0.0], [-6.022, 8.5, 0.0], [-2.007, 2.833, 0.0], [-4.015, 4.245, 0.0], [-4.015, 9.911, 0.0], [0.0, 4.245, 0.0], [-4.015, 5.667, 2.007], [-2.007, 7.089, 2.007], [4.015, 5.667, 2.007], [-6.022, 7.089, 2.007], [0.0, 5.667, 2.007], [-2.007, 1.422, 2.007], [-2.007, 8.5, 4.015], [-6.022, 8.5, 4.015], [-2.007, 2.833, 4.015], [-4.015, 4.245, 4.015], [-4.015, 9.911, 4.015], [0.0, 4.245, 4.015], [-4.015, 5.667, 6.022], [-2.007, 7.089, 6.022], [4.015, 5.667, 6.022], [-6.022, 7.089, 6.022], [0.0, 5.667, 6.022], [-2.007, 1.422, 6.022], [-4.024, 4.249, 7.996], [-0.014, 4.28, 8.051], [-4.004, 9.842, 8.022], [-6.072, 8.504, 8.004], [-2.003, 2.845, 8.026], [-1.971, 8.453, 8.082], [-4.073, 5.793, 9.887], [-4.082, 11.402, 9.872], [-6.114, 7.187, 10.082], [0.232, 5.39, 10.251], [1.978, 7.172, 10.083], [-1.957, 7.028, 10.226], [-4.32, 4.133, 11.627], [1.39, 3.411, 11.682], [-4.276, 10.064, 12.062], [-2.073, 5.467, 12.444], [-2.253, 8.432, 12.408], [2.61, 6.888, 12.631], [-5.939, 5.457, 13.479], [0.317, 6.416, 13.919], [-3.361, 3.358, 13.787], [0.761, 2.255, 13.834], [-3.75, 6.86, 14.032], [-4.923, 9.161, 14.57], [-0.632, 4.119, 15.232], [-1.646, 7.801, 15.358], [-2.946, 2.258, 16.081], [-0.467, 0.827, 16.009], [-2.57, 10.233, 15.967], [-3.738, 5.055, 16.076], [1.872, 4.444, 16.818], [-3.962, 8.914, 17.969], [-0.038, 6.04, 17.942], [-6.044, 6.091, 18.17], [-1.885, 3.26, 18.241], [0.989, 3.162, 19.018], [-2.988, 6.073, 19.01], [2.952, 6.036, 19.042], [-0.898, 8.948, 18.79], [-5.01, 7.5, 20.897], [-0.934, 4.663, 20.977], [-2.947, 10.273, 20.844], [0.96, 7.504, 20.941], [-0.039, 1.786, 21.821], [-3.946, 4.658, 21.84], [2.039, 4.688, 21.777], [-1.996, 7.462, 21.851], [-5.948, 5.994, 23.71], [-2.048, 3.266, 24.036], [-4.048, 8.902, 23.659], [0.068, 6.076, 23.834]]}, "structure_relaxed_in_r2scan": {"lattice_angstrom": [[4.015, 5.667, 0.0], [-8.029, 5.667, 0.0], [-1.271, 2.572, 43.29]], "species": ["Sc", "Sc", "Sc", "Sc", "As", "Ga", "Sc", "Sc", "Sc", "Al", "Sc", "As", "Sc", "As", "As", "As", "Sc", "Ga", "Sc", "Sc", "As", "Sc", "Al", "As", "Al", "As", "As", "As", "Ga", "Ga", "Ga", "Al", "Al", "Al", "As", "As", "As", "Ga", "As", "Ga", "As", "Ga", "As", "Al", "Al", "Al", "As", "As", "As", "Ga", "As", "Ga", "As", "Ga", "As", "Al", "Al", "Al", "As", "As", "As", "Ga", "As", "Ga", "As", "Ga", "As", "Al", "Al", "Al", "As", "As", "As", "Ga", "As", "Ga", "As", "Ga", "As", "As", "As", "As", "Al", "Al", "Al", "Ga", "Ga", "As", "Ga", "As", "As", "As", "Al", "As", "Sc", "Al", "Sc", "Sc", "As", "Al", "As", "As", "Sc", "Sc", "Sc", "Ga", "Sc", "As", "Sc", "As", "Sc", "Sc", "Sc", "Sc", "Sc", "Sc", "Sc", "Sc", "Sc", "Sc", "Sc", "Sc", "Sc", "Sc", "Sc", "Sc", "Sc", "Sc", "Sc", "Sc"], "cartesian_positions_angstrom": [[-5.756, 6.382, -18.901], [-3.652, 9.104, -18.675], [0.163, 6.234, -18.698], [-1.732, 3.743, -18.451], [-3.249, 11.044, -16.924], [1.133, 7.77, -16.694], [2.15, 4.883, -16.449], [-2.012, 7.013, -16.566], [-4.626, 4.707, -16.573], [-4.892, 7.761, -16.553], [0.133, 2.152, -16.189], [-0.534, 4.79, -16.158], [-3.42, 9.496, -14.659], [-3.712, 6.468, -14.52], [-0.89, 8.6, -14.607], [2.455, 6.778, -14.366], [-2.365, 3.875, -14.349], [-5.911, 8.104, -14.172], [-0.013, 6.201, -13.941], [0.182, 1.579, -12.355], [-0.548, 4.236, -12.147], [-4.189, 7.491, -12.068], [-1.16, 9.047, -12.088], [-3.398, 10.105, -12.048], [-2.696, 3.369, -11.365], [-1.939, 7.273, -10.235], [2.003, 7.007, -10.111], [-5.969, 7.174, -10.089], [-0.112, 5.634, -10.103], [-3.949, 5.437, -10.11], [-3.851, 11.272, -9.917], [-1.999, 2.771, -8.064], [-1.969, 8.478, -8.077], [-6.04, 8.502, -8.048], [-0.024, 4.244, -8.059], [-3.998, 9.868, -7.973], [-3.983, 4.234, -7.973], [-4.015, 5.667, -6.022], [-2.007, 7.089, -6.022], [4.015, 5.667, -6.022], [-6.022, 7.089, -6.022], [0.0, 5.667, -6.022], [-2.007, 1.422, -6.022], [-2.007, 8.5, -4.015], [2.007, 2.833, -4.015], [-2.007, 2.833, -4.015], [-4.015, 4.245, -4.015], [-4.015, 9.911, -4.015], [0.0, 4.245, -4.015], [-4.015, 5.667, -2.007], [-2.007, 7.089, -2.007], [4.015, 5.667, -2.007], [-6.022, 7.089, -2.007], [0.0, 5.667, -2.007], [-2.007, 1.422, -2.007], [-2.007, 8.5, 0.0], [-6.022, 8.5, 0.0], [-2.007, 2.833, 0.0], [-4.015, 4.245, 0.0], [-4.015, 9.911, 0.0], [0.0, 4.245, 0.0], [-4.015, 5.667, 2.007], [-2.007, 7.089, 2.007], [4.015, 5.667, 2.007], [-6.022, 7.089, 2.007], [0.0, 5.667, 2.007], [-2.007, 1.422, 2.007], [-2.007, 8.5, 4.015], [-6.022, 8.5, 4.015], [-2.007, 2.833, 4.015], [-4.015, 4.245, 4.015], [-4.015, 9.911, 4.015], [0.0, 4.245, 4.015], [-4.015, 5.667, 6.022], [-2.007, 7.089, 6.022], [4.015, 5.667, 6.022], [-6.022, 7.089, 6.022], [0.0, 5.667, 6.022], [-2.007, 1.422, 6.022], [-4.027, 4.258, 8.0], [-0.026, 4.285, 8.028], [-4.006, 9.852, 8.011], [-6.08, 8.516, 7.998], [-2.006, 2.844, 8.046], [-1.977, 8.453, 8.1], [-4.066, 5.795, 9.912], [-4.086, 11.418, 9.871], [-6.11, 7.199, 10.053], [0.229, 5.385, 10.266], [1.974, 7.175, 10.093], [-1.952, 7.044, 10.234], [-4.351, 4.139, 11.635], [1.408, 3.421, 11.666], [-4.3, 10.075, 12.027], [-2.117, 5.468, 12.459], [-2.293, 8.434, 12.428], [2.649, 6.9, 12.672], [-5.929, 5.448, 13.502], [0.35, 6.416, 13.906], [-3.352, 3.318, 13.77], [0.816, 2.24, 13.799], [-3.746, 6.841, 14.066], [-4.871, 9.155, 14.554], [-0.555, 4.091, 15.236], [-1.641, 7.789, 15.331], [-2.914, 2.265, 16.07], [-0.501, 0.797, 16.0], [-2.546, 10.227, 15.974], [-3.694, 5.053, 16.071], [1.872, 4.414, 16.78], [-3.978, 8.929, 17.971], [-0.02, 6.068, 17.96], [-6.035, 6.091, 18.189], [-1.929, 3.265, 18.27], [0.946, 3.155, 18.988], [-2.984, 6.075, 19.038], [2.955, 6.055, 19.045], [-0.907, 8.968, 18.771], [-5.041, 7.524, 20.879], [-0.909, 4.657, 20.987], [-2.939, 10.264, 20.829], [0.947, 7.516, 20.928], [-0.046, 1.769, 21.79], [-3.943, 4.68, 21.808], [2.058, 4.686, 21.738], [-2.025, 7.452, 21.823], [-5.953, 5.977, 23.684], [-2.101, 3.301, 24.013], [-4.082, 8.901, 23.67], [0.074, 6.093, 23.805]]}}, {"contact_face": "(0001)", "contact_strains_percent": [0.4, -1.6], "area_angstrom2": 113.8, "formula": "Al31As70Ga35Sc71", "electron_barrier_eV": 0.65, "hole_barrier_eV": 1.09, "interface_energy_J_per_m2": -2.08, "depth_of_the_deepest_atom_whose_bonding_differs_from_the_bulks_angstrom": 4.0, "k_mesh": [4, 2, 1], "largest_force_eV_per_angstrom": 0.042, "relaxation_settled": true, "thickest_mixed_layer_angstrom": 4.3, "contact_atoms": 71, "contact_atoms_over_3.6_angstrom_from_the_semiconductors": 24, "structure_from_the_learned_potential": {"lattice_angstrom": [[-8.029, 5.667, 0.0], [-4.015, -11.333, 0.0], [-3.192, -3.157, 41.264]], "species": ["Sc", "Sc", "Sc", "Sc", "Sc", "Sc", "Sc", "Sc", "Sc", "Sc", "Sc", "Sc", "As", "Ga", "As", "Ga", "As", "As", "As", "Sc", "Sc", "Sc", "Sc", "Sc", "Sc", "Sc", "Sc", "Sc", "Ga", "Ga", "Ga", "As", "As", "Al", "Sc", "As", "Al", "Al", "As", "Al", "As", "Sc", "Al", "Sc", "As", "As", "As", "As", "Ga", "As", "Ga", "Ga", "Ga", "Ga", "Al", "Al", "Al", "Al", "Al", "As", "As", "As", "As", "As", "Ga", "As", "Ga", "As", "Ga", "As", "Ga", "As", "Ga", "As", "Al", "Al", "Al", "Al", "Al", "As", "As", "As", "As", "As", "Ga", "As", "Ga", "As", "Ga", "As", "Ga", "As", "Ga", "As", "Al", "Al", "Al", "Al", "Al", "As", "As", "As", "As", "As", "Ga", "As", "Ga", "As", "Ga", "As", "Ga", "As", "Ga", "As", "Al", "Al", "Al", "Al", "Al", "As", "As", "As", "As", "As", "Ga", "As", "Ga", "As", "Ga", "As", "Ga", "As", "Ga", "As", "As", "As", "As", "Al", "As", "Al", "Al", "Al", "As", "Al", "Ga", "Ga", "As", "Ga", "Ga", "Sc", "As", "Sc", "As", "As", "Ga", "Al", "Sc", "Sc", "Sc", "Sc", "Sc", "Sc", "Sc", "Sc", "Sc", "As", "As", "As", "As", "As", "As", "Sc", "Sc", "Sc", "Sc", "Sc", "Sc", "Sc", "Sc", "Sc", "Sc", "Sc", "Sc", "Sc", "Sc", "Sc", "Sc", "Sc", "Sc", "Sc", "Sc", "Sc", "Sc", "Sc", "Sc", "Sc", "Sc", "Sc", "Sc", "Sc", "Sc", "Sc", "Sc", "Sc", "Sc", "Sc", "Sc"], "cartesian_positions_angstrom": [[-1.624, -2.856, -18.524], [-3.838, 2.382, -18.27], [-4.441, -4.238, -18.144], [-6.631, 3.948, -18.206], [-9.841, -0.367, -18.04], [-6.869, 0.824, -18.12], [-7.504, -5.767, -18.021], [-1.256, 0.352, -17.988], [-4.714, -7.598, -17.913], [-4.235, -0.915, -17.951], [-10.253, -4.207, -17.783], [-7.279, -2.42, -17.56], [-6.161, -9.127, -16.215], [-8.366, 2.15, -16.244], [-6.104, -4.512, -16.089], [-2.397, -1.835, -16.114], [-9.266, -6.442, -16.085], [-9.76, -2.176, -16.026], [-5.854, -0.452, -15.772], [-5.59, 2.235, -15.483], [-7.851, 4.737, -15.34], [-3.69, -5.747, -15.23], [-3.818, -9.07, -14.762], [-8.337, -0.251, -14.793], [-4.666, -2.577, -14.748], [-8.567, -4.314, -14.585], [-6.84, -7.148, -14.55], [-3.105, 0.433, -14.4], [-2.085, -3.682, -14.26], [-6.034, -4.745, -13.61], [-7.7, 2.316, -13.672], [-0.653, 0.308, -13.198], [-4.197, -7.17, -12.888], [-4.351, 2.483, -12.851], [-6.135, 0.292, -12.562], [-8.616, -6.399, -12.404], [-10.135, -3.118, -12.326], [-5.812, -9.016, -12.251], [-4.185, -1.445, -12.18], [-6.445, -2.823, -12.087], [-8.335, -1.264, -12.161], [-3.759, -4.48, -12.115], [-6.887, 4.157, -12.106], [-1.583, -1.914, -11.997], [-5.971, 1.57, -10.219], [-1.909, -3.978, -10.14], [-6.002, -4.246, -10.107], [-10.142, -4.177, -10.054], [-8.105, -5.572, -10.118], [-1.898, 1.298, -10.02], [-8.07, 0.115, -10.031], [-4.029, 0.024, -10.016], [-7.92, 5.429, -10.037], [-3.882, -5.861, -9.956], [-6.039, -2.84, -8.054], [-5.992, 2.818, -8.042], [-6.057, -8.543, -8.048], [-10.032, -2.842, -8.018], [-2.006, -2.818, -8.002], [-8.025, -7.065, -8.127], [-8.036, -1.396, -8.077], [-4.034, -1.433, -8.04], [-7.998, 4.193, -7.949], [-4.031, -7.155, -7.949], [-8.029, -5.667, -6.022], [-6.022, 1.422, -6.022], [-8.029, 0.0, -6.022], [-10.037, -4.245, -6.022], [-4.015, -5.667, -6.022], [-6.022, -9.911, -6.022], [-4.015, 0.0, -6.022], [-6.022, -4.245, -6.022], [0.0, 0.0, -6.022], [-2.007, -4.245, -6.022], [-6.022, 2.833, -4.015], [-10.037, -2.833, -4.015], [-6.022, -8.5, -4.015], [-6.022, -2.833, -4.015], [-2.007, -2.833, -4.015], [-8.029, -7.089, -4.015], [-8.029, -1.422, -4.015], [-4.015, -7.089, -4.015], [-4.015, -1.422, -4.015], [-8.029, 4.245, -4.015], [-8.029, -5.667, -2.007], [-6.022, 1.422, -2.007], [-8.029, 0.0, -2.007], [-10.037, -4.245, -2.007], [-4.015, -5.667, -2.007], [-6.022, -9.911, -2.007], [-4.015, 0.0, -2.007], [-6.022, -4.245, -2.007], [0.0, 0.0, -2.007], [-2.007, -4.245, -2.007], [-6.022, 2.833, 0.0], [-10.037, -2.833, 0.0], [-6.022, -8.5, 0.0], [-6.022, -2.833, 0.0], [-2.007, -2.833, 0.0], [-8.029, -7.089, 0.0], [-8.029, -1.422, 0.0], [-4.015, -7.089, 0.0], [-4.015, -1.422, 0.0], [-8.029, 4.245, 0.0], [-8.029, -5.667, 2.007], [-6.022, 1.422, 2.007], [-8.029, 0.0, 2.007], [-10.037, -4.245, 2.007], [-4.015, -5.667, 2.007], [-6.022, -9.911, 2.007], [-4.015, 0.0, 2.007], [-6.022, -4.245, 2.007], [0.0, 0.0, 2.007], [-2.007, -4.245, 2.007], [-6.022, 2.833, 4.015], [-10.037, -2.833, 4.015], [-6.022, -8.5, 4.015], [-6.022, -2.833, 4.015], [-2.007, -2.833, 4.015], [-8.029, -7.089, 4.015], [-8.029, -1.422, 4.015], [-4.015, -7.089, 4.015], [-4.015, -1.422, 4.015], [-8.029, 4.245, 4.015], [-8.029, -5.667, 6.022], [-6.022, 1.422, 6.022], [-8.029, 0.0, 6.022], [-10.037, -4.245, 6.022], [-4.015, -5.667, 6.022], [-6.022, -9.911, 6.022], [-4.015, 0.0, 6.022], [-6.022, -4.245, 6.022], [0.0, 0.0, 6.022], [-2.007, -4.245, 6.022], [-3.881, -7.14, 7.854], [-8.014, -7.015, 7.951], [-4.059, -1.455, 8.055], [-5.966, 2.917, 7.979], [-8.156, 4.117, 8.083], [-5.971, -8.372, 8.088], [-6.14, -2.82, 8.065], [-9.924, -3.025, 8.061], [-8.122, -1.334, 8.214], [-2.188, -3.075, 8.149], [-4.27, -5.34, 9.488], [-8.293, -5.957, 10.143], [-6.412, -4.28, 10.089], [-3.245, -0.921, 10.328], [-0.547, -0.643, 10.344], [-7.996, 2.046, 10.371], [-5.43, 2.3, 10.316], [-10.452, -1.565, 10.46], [-10.28, -4.356, 10.276], [-5.197, -8.15, 10.543], [-7.649, -0.954, 10.818], [-2.654, -3.893, 10.746], [-5.21, -2.471, 11.613], [-7.436, -8.131, 11.789], [-4.729, -5.879, 12.169], [-6.298, 4.54, 12.128], [-5.69, 0.588, 12.264], [-8.441, -3.655, 12.324], [-4.298, -9.794, 12.369], [-1.837, -1.541, 12.567], [-9.232, 0.24, 12.812], [-10.78, -2.0, 13.297], [-7.638, 2.398, 13.313], [-3.152, 1.011, 13.307], [-7.076, -5.983, 13.344], [-3.598, -3.704, 13.487], [-6.842, -1.585, 13.58], [-5.901, -4.116, 14.95], [-4.522, -1.054, 14.923], [-4.838, 2.346, 15.06], [-5.831, -7.648, 15.128], [-7.423, 4.267, 15.294], [-11.149, -3.821, 15.366], [-3.062, -5.924, 15.392], [-7.417, 0.617, 15.391], [-8.59, -2.274, 15.406], [-8.675, -5.694, 15.344], [-1.927, -3.014, 15.435], [-1.851, 0.396, 15.478], [-9.596, 0.935, 17.948], [-4.281, -2.822, 17.768], [-4.838, -6.024, 17.858], [-5.06, -9.328, 17.951], [-1.312, -1.369, 18.036], [-6.941, -0.967, 18.001], [-7.481, -4.159, 17.882], [-7.778, -7.505, 17.848], [-4.047, 0.522, 17.848], [-10.148, -2.265, 18.008], [-10.458, -5.574, 18.017], [-6.686, 2.446, 17.908], [-2.847, -6.23, 20.413], [-5.554, -4.224, 20.448], [-5.87, -7.645, 20.45], [-2.129, 0.357, 20.615], [-2.491, -2.947, 20.599], [-8.174, -2.4, 20.539], [-8.521, -5.701, 20.668], [-4.796, 2.258, 20.589], [-5.078, -1.008, 20.528], [-11.192, -3.871, 20.654], [-7.486, 4.172, 20.754], [-7.791, 0.901, 20.498]]}, "structure_relaxed_in_r2scan": {"lattice_angstrom": [[-8.029, 5.667, 0.0], [-4.015, -11.333, 0.0], [-3.23, -3.266, 41.203]], "species": ["Sc", "Sc", "Sc", "Sc", "Sc", "Sc", "Sc", "Sc", "Sc", "Sc", "Sc", "Sc", "As", "Ga", "As", "Ga", "As", "As", "As", "Sc", "Sc", "Sc", "Sc", "Sc", "Sc", "Sc", "Sc", "Sc", "Ga", "Ga", "Ga", "As", "As", "Al", "Sc", "As", "Al", "Al", "As", "Al", "As", "Sc", "Al", "Sc", "As", "As", "As", "As", "Ga", "As", "Ga", "Ga", "Ga", "Ga", "Al", "Al", "Al", "Al", "Al", "As", "As", "As", "As", "As", "Ga", "As", "Ga", "As", "Ga", "As", "Ga", "As", "Ga", "As", "Al", "Al", "Al", "Al", "Al", "As", "As", "As", "As", "As", "Ga", "As", "Ga", "As", "Ga", "As", "Ga", "As", "Ga", "As", "Al", "Al", "Al", "Al", "Al", "As", "As", "As", "As", "As", "Ga", "As", "Ga", "As", "Ga", "As", "Ga", "As", "Ga", "As", "Al", "Al", "Al", "Al", "Al", "As", "As", "As", "As", "As", "Ga", "As", "Ga", "As", "Ga", "As", "Ga", "As", "Ga", "As", "As", "As", "As", "Al", "As", "Al", "Al", "Al", "As", "Al", "Ga", "Ga", "As", "Ga", "Ga", "Sc", "As", "Sc", "As", "As", "Ga", "Al", "Sc", "Sc", "Sc", "Sc", "Sc", "Sc", "Sc", "Sc", "Sc", "As", "As", "As", "As", "As", "As", "Sc", "Sc", "Sc", "Sc", "Sc", "Sc", "Sc", "Sc", "Sc", "Sc", "Sc", "Sc", "Sc", "Sc", "Sc", "Sc", "Sc", "Sc", "Sc", "Sc", "Sc", "Sc", "Sc", "Sc", "Sc", "Sc", "Sc", "Sc", "Sc", "Sc", "Sc", "Sc", "Sc", "Sc", "Sc", "Sc"], "cartesian_positions_angstrom": [[-1.623, -2.758, -18.557], [-3.857, 2.501, -18.124], [-4.418, -4.16, -18.125], [-6.634, 3.967, -18.276], [-9.827, -0.244, -18.04], [-6.895, 0.864, -18.076], [-7.426, -5.658, -18.087], [-1.257, 0.368, -17.992], [-4.545, -7.499, -17.956], [-4.247, -0.834, -17.904], [-10.228, -4.239, -17.766], [-7.376, -2.395, -17.553], [-5.965, -9.042, -16.266], [-8.476, 2.087, -16.246], [-6.12, -4.382, -16.093], [-2.467, -1.87, -16.11], [-9.142, -6.566, -16.178], [-9.829, -2.134, -16.058], [-5.906, -0.434, -15.697], [-5.668, 2.218, -15.415], [-7.816, 4.704, -15.386], [-3.768, -5.71, -15.215], [-3.786, -9.045, -14.697], [-8.401, -0.292, -14.7], [-4.705, -2.512, -14.622], [-8.625, -4.352, -14.653], [-6.843, -7.201, -14.6], [-3.104, 0.534, -14.485], [-2.12, -3.694, -14.211], [-6.083, -4.718, -13.642], [-7.746, 2.298, -13.636], [-0.676, 0.282, -13.247], [-4.253, -7.168, -12.87], [-4.352, 2.492, -12.899], [-6.138, 0.316, -12.506], [-8.608, -6.384, -12.468], [-10.11, -3.092, -12.349], [-5.824, -9.057, -12.268], [-4.19, -1.437, -12.137], [-6.432, -2.842, -12.039], [-8.304, -1.27, -12.073], [-3.806, -4.508, -12.1], [-6.888, 4.188, -12.172], [-1.605, -1.922, -11.982], [-5.989, 1.539, -10.16], [-1.913, -3.968, -10.143], [-5.99, -4.272, -10.081], [-10.136, -4.17, -10.075], [-8.104, -5.584, -10.154], [-1.904, 1.277, -10.018], [-8.075, 0.129, -9.989], [-4.039, 0.014, -9.989], [-7.906, 5.426, -10.066], [-3.84, -5.944, -9.969], [-6.04, -2.847, -8.062], [-5.995, 2.828, -8.031], [-6.059, -8.55, -8.06], [-10.032, -2.85, -8.031], [-2.004, -2.82, -8.017], [-8.026, -7.061, -8.122], [-8.043, -1.4, -8.053], [-4.033, -1.438, -8.018], [-8.004, 4.206, -7.949], [-4.033, -7.173, -7.922], [-8.029, -5.667, -6.022], [-6.022, 1.422, -6.022], [-8.029, 0.0, -6.022], [-10.037, -4.245, -6.022], [-4.015, -5.667, -6.022], [-6.022, -9.911, -6.022], [-4.015, 0.0, -6.022], [-6.022, -4.245, -6.022], [0.0, 0.0, -6.022], [-2.007, -4.245, -6.022], [-6.022, 2.833, -4.015], [-10.037, -2.833, -4.015], [-6.022, -8.5, -4.015], [-6.022, -2.833, -4.015], [-2.007, -2.833, -4.015], [-8.029, -7.089, -4.015], [-8.029, -1.422, -4.015], [-4.015, -7.089, -4.015], [-4.015, -1.422, -4.015], [-8.029, 4.245, -4.015], [-8.029, -5.667, -2.007], [-6.022, 1.422, -2.007], [-8.029, 0.0, -2.007], [-10.037, -4.245, -2.007], [-4.015, -5.667, -2.007], [-6.022, -9.911, -2.007], [-4.015, 0.0, -2.007], [-6.022, -4.245, -2.007], [0.0, 0.0, -2.007], [-2.007, -4.245, -2.007], [-6.022, 2.833, 0.0], [-10.037, -2.833, 0.0], [-6.022, -8.5, 0.0], [-6.022, -2.833, 0.0], [-2.007, -2.833, 0.0], [-8.029, -7.089, 0.0], [-8.029, -1.422, 0.0], [-4.015, -7.089, 0.0], [-4.015, -1.422, 0.0], [-8.029, 4.245, 0.0], [-8.029, -5.667, 2.007], [-6.022, 1.422, 2.007], [-8.029, 0.0, 2.007], [-10.037, -4.245, 2.007], [-4.015, -5.667, 2.007], [-6.022, -9.911, 2.007], [-4.015, 0.0, 2.007], [-6.022, -4.245, 2.007], [0.0, 0.0, 2.007], [-2.007, -4.245, 2.007], [-6.022, 2.833, 4.015], [-10.037, -2.833, 4.015], [-6.022, -8.5, 4.015], [-6.022, -2.833, 4.015], [-2.007, -2.833, 4.015], [-8.029, -7.089, 4.015], [-8.029, -1.422, 4.015], [-4.015, -7.089, 4.015], [-4.015, -1.422, 4.015], [-8.029, 4.245, 4.015], [-8.029, -5.667, 6.022], [-6.022, 1.422, 6.022], [-8.029, 0.0, 6.022], [-10.037, -4.245, 6.022], [-4.015, -5.667, 6.022], [-6.022, -9.911, 6.022], [-4.015, 0.0, 6.022], [-6.022, -4.245, 6.022], [0.0, 0.0, 6.022], [-2.007, -4.245, 6.022], [-3.869, -7.179, 7.821], [-8.018, -7.022, 7.957], [-4.047, -1.464, 8.024], [-5.978, 2.92, 7.995], [-8.149, 4.136, 8.069], [-5.968, -8.368, 8.086], [-6.124, -2.792, 8.05], [-9.89, -3.026, 8.063], [-8.1, -1.317, 8.207], [-2.16, -3.048, 8.148], [-4.381, -5.511, 9.562], [-8.305, -5.898, 10.137], [-6.405, -4.254, 10.036], [-3.313, -1.006, 10.352], [-0.648, -0.731, 10.354], [-8.028, 2.018, 10.363], [-5.446, 2.314, 10.336], [-10.379, -1.501, 10.432], [-10.238, -4.278, 10.265], [-5.235, -8.084, 10.552], [-7.574, -0.956, 10.824], [-2.693, -3.929, 10.742], [-5.256, -2.531, 11.685], [-7.477, -8.043, 11.848], [-4.662, -5.885, 12.234], [-6.361, 4.51, 12.063], [-5.658, 0.579, 12.266], [-8.446, -3.589, 12.326], [-4.281, -9.796, 12.291], [-1.845, -1.555, 12.572], [-9.191, 0.223, 12.806], [-10.712, -2.013, 13.271], [-7.646, 2.387, 13.318], [-3.075, 1.066, 13.277], [-7.031, -5.857, 13.328], [-3.593, -3.7, 13.515], [-6.833, -1.565, 13.627], [-5.898, -4.095, 14.998], [-4.456, -1.03, 14.865], [-4.821, 2.315, 15.028], [-5.886, -7.628, 15.13], [-7.397, 4.256, 15.276], [-11.175, -3.813, 15.339], [-3.078, -5.944, 15.382], [-7.359, 0.614, 15.427], [-8.61, -2.286, 15.426], [-8.66, -5.695, 15.333], [-1.883, -3.044, 15.438], [-1.853, 0.394, 15.51], [-9.593, 0.868, 17.944], [-4.257, -2.863, 17.742], [-4.898, -6.004, 17.855], [-5.099, -9.322, 17.943], [-1.336, -1.404, 18.058], [-6.924, -1.033, 18.05], [-7.537, -4.179, 17.907], [-7.818, -7.519, 17.825], [-4.071, 0.497, 17.846], [-10.19, -2.296, 17.991], [-10.515, -5.587, 17.994], [-6.712, 2.442, 17.913], [-2.903, -6.251, 20.339], [-5.609, -4.203, 20.398], [-5.925, -7.646, 20.37], [-2.127, 0.35, 20.522], [-2.509, -2.988, 20.549], [-8.215, -2.36, 20.556], [-8.564, -5.715, 20.605], [-4.783, 2.235, 20.517], [-5.074, -1.006, 20.556], [-11.218, -3.863, 20.589], [-7.511, 4.166, 20.712], [-7.787, 0.891, 20.467]]}}], "notes_on_the_results": {"notes": ["in cells 1, 2 and 3 the two interfaces together are rich in the semiconductor's anions, as the search could choose among a face's endings and add atoms; a real contact with fewer to draw on could have another barrier", "in all of its cells the two crystals have mixed, so the interface isn't abrupt: the barrier there is that of the mixed layer found, and not of the contact's own crystal and face, and the interface energy includes the heat of that reaction, as far as this thin cell and short search let it go", "the search could add or remove atoms at the chemical potentials given, as if from a reservoir, and the interface energy includes what that gained; had the two crystals been their only source, with pure elements left over or the alloy's proportions shifted, the same cells would give −2.02 J/m², or less if those elements reacted in turn"]}, "run_times": ["structure search with the learned potential PET-MAD, 6 runs (130 to 218 atoms): 386 to 1,177 s each on 16 vCPUs (AMD EPYC, Intel Xeon).", "r²SCAN relaxation in our DFT code, 3 runs (180 to 218 atoms): 221 to 484 s each on 60 vCPUs (AMD EPYC, Intel Xeon).", "r²SCAN single point in our DFT code (180 atoms): 855 s on 60 vCPUs (AMD EPYC).", "r²SCAN single point in our DFT code, 2 runs (207 to 218 atoms): 214 to 291 s each on 60 vCPUs (AMD EPYC).", "r²SCAN relaxation in our DFT code (130 atoms): 134 s on 16 vCPUs (AMD EPYC).", "r²SCAN single point in our DFT code (130 atoms): 278 s on 16 vCPUs (AMD EPYC)."]}